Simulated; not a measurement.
{"title": "A matched pair for the selective deposition of Mo: MoO₂Br₂, with no inhibitor, on Mo(110) and on SiOCH", "precursor": "MoO₂Br₂ [dibromodioxomolybdenum]", "co-reactant": "H₂ [hydrogen]", "series": ["Selective deposition: each precursor, with no inhibitor, on two surfaces. The first is bare Mo(110), and the second is methylated amorphous SiO₂ (a model of SiOCH), with 2.8 Si–CH₃ and 1.4 OH per nm²", "Selective deposition: MoO₂Br₂ [dibromodioxomolybdenum], with no inhibitor, on two surfaces. The first is bare Mo(110), and the second is each member in turn"], "method": "Plane-wave PAW DFT, on periodic slabs. Learned potentials quenched any glass and proposed the poses and paths, and r²SCAN+rVV10 refined the lowest, so it gives the structures, bond lengths and charges. The other functionals' energies are single points on those structures, with hybrids only where the slab has a gap. A lower pose or path may exist, and only a few sorts of first reaction were searched.", "known_errors": "Such calculations failed our test of whether they predict a measured selectivity. A kinetic rule, which we fixed beforehand, turned their energies into a call of growth on one surface, on the other, or with no selectivity. It was right for 22 of 50 published cases (44%), where always saying “no selectivity” is right for 25. Of the 25 selective cases it got 6 and had 3 backwards, and it called 9 of the other 25 selective. Where all the functionals agreed it was right for 19 of 38. On 24 further cases it got 11, as does that same guess. This tests the slabs, the energies and that rule together, and says nothing of any one energy's accuracy. The simpler comparisons of rates that are given here weren't tested themselves, and neither they nor the methods' agreement should be read as a forecast of whether or where a film grows. Each surface is one small, ideal patch, which is taken to stay as it is. A rate is that of the most reactive site that was found, however scarce, so a face with few such sites can seem as reactive as one with many. Steps, grain boundaries, dirt, later reactions, the precursor's decomposition in the gas and the growth of nuclei are left out, so a ratio of first steps' rates isn't a film's selectivity. This method's transition states missed our check against measurements: r²SCAN+rVV10 put 18 of 19, mostly of small molecules on silicon and metals, lower against the gas than experiments do, and was off by 0.38 eV on average (76% of their mean size, or 3.7 decades in a rate at 250 °C), and rev-vdW-DF2 by 0.30 eV (59%). A second check judged r²SCAN+rVV10's mean errors by pass marks that we fixed beforehand. Its measurements are mostly of small molecules, and its desorptions mostly of weakly bound ones, near 200 K. The 55 free-energy barriers to desorption from metals were 22% off, mostly too high, which passes, but is no better than guessing one value for all (rev-vdW-DF2 was 30% off, mostly too low, and misses). Without Au and Ag r²SCAN+rVV10's error is 32%, which would miss. The 31 on bare oxides and graphite were 18% off, which passes (rev-vdW-DF2 was 29% off, and misses). The 20 prefactors of desorption were 1.5 decades off, mostly too high, which only just passes, but is no better than guessing one value for all. The 16 free-energy barriers to a first reaction on metals were 26% off, mostly too low, which misses (rev-vdW-DF2 was 26% off, mostly too low, and misses). The 14 free-energy barriers to a layer's decomposition on metals were 51% off, mostly too high, which misses, and is no better than guessing one value for all (rev-vdW-DF2 was 50% off, and misses). The worst was four times too high, in a perfect layer that left its fragments no free site, and 3 more layers gave no value. The 10 chances that a precursor reacts at a collision were 4.2 decades off, too high in 8, which misses, and is no better than guessing one value for all (rev-vdW-DF2 was 4.0 decades off, too high in 8, and misses). About half of those references are our estimates from the dose that saturates a face, whereas the calculation is for its best site. The 12 chances that H₂ or CH₄ reacts at a collision with a metal were 1.6 decades off, too high in 12, which passes (rev-vdW-DF2 was 1.0 decades off, too high in 10, and passes). The 43 full layers' densities were 27% off, which misses. On metals the outcome was right for 42 of 43 molecules that react on heating, and 18 of 27 that leave whole, which misses. Another 5 of its slowest cases hadn't ended. No rate was checked for a precursor of Mo, Ru or Hf, on a native oxide, or for any precursor on a layer. The SiOCH slab may not be in its lowest form. ", "definitions": "Energies are electronic ones, in eV, with no zero-point term. A binding energy, a top and a reaction energy count from the surface and the molecule apart, and are negative where they lie lower. A reaction's top is its highest saddle, or what stands in for one, and its products may lie higher still. Its barrier is that top above the whole molecule's bound state, as it's given. No barrier was searched between that state and the gas or a path's start, so the desorption barrier is taken as the binding's size. A reaction's values are those of the site where its path was followed, and its product may lie lower at another. A table of the fastest reaction's rates takes each method's own fastest at each temperature. A star marks what is bound to the surface, and ·H a molecule or ligand that has taken up a hydrogen.", "rates": {"about": "Rates are by transition-state theory, from each named method's energies on r²SCAN+rVV10's structures, with a value for each temperature. The spread is the range of the methods' logarithms. rev-vdW-DF2 and optB88-vdW are close kin, so their agreement shows little. Gases are ideal, with their translation, rigid rotation, symmetry number and spin. Calculated vibrations are r²SCAN+rVV10's harmonic ones, of the whole molecule and of the surface's light atoms that it engages. A small imaginary one counts as real, and any under 50 cm⁻¹ is raised to that. Estimated vibrations come from a rule of ours, which turns a gas's rigid motions into soft vibrations and is fitted to calculated ones, so their prefactors are only typical ones. On 919 calculated states, most of them outside that fit, it misses the free energy's thermal part by 12% on average (about 13-fold in a rate at 280 °C), and by far more with bulky ligands, so it's shifted to match a like calculated state where there is one. Where H₂ meets a precursor's fragment, the estimate for a top or an added product is instead the median of the like calculated ones, which misses those by 7% on average. Every site is taken to cover 0.2 nm², to match the calculated one, to ignore its neighbours and to trap each molecule that strikes it while it's empty. Desorption follows from that by detailed balance. “At once” marks a constant over kT/h, about 10¹³ s⁻¹, where this theory fails and no spread is given. A reaction's rate is how fast an unreacted site is converted for good, if that were its only reaction. A product can fall back until its by-product leaves, or until a further step uses it up, which is assumed to take a second. Only the time that a site spends unreacted is counted, so a rate can exceed that step's. A reaction with no barrier, whose product lies below the bound molecule, is taken straight from the gas, with no wait as that molecule, so its rate is an upper limit. An H atom that splits off an arriving molecule on a metal is assumed not to return. The rate includes the wait for a molecule, so it can't exceed the collisions, and methods that all reach that limit may still differ on the barrier. Tunnelling, other conformers and a weakly bound molecule's free gliding are left out, so the spread isn't the whole error. These are single steps on an ideal face, and not rates of growth.", "celsius": [250, 400, 550], "pressures_Pa": {"precursor": 10, "co-reactant": 100}}, "surfaces": {"Mo(110)": {"is": "bare Mo(110)", "work_function_eV": {"r²SCAN+rVV10": 4.74}}, "SiOCH": {"is": "methylated amorphous SiO₂ (a model of SiOCH), with 2.8 Si–CH₃ and 1.4 OH per nm²", "note": "This is one patch of 1.5 nm² of one glass, whose sites differ from each other and from other patches'. It has strained small rings, and hollows about 5 Å deep. Its methyls are all on top, where a real low-k film also has them inside, and often pores.", "slab's_band_edges_from_the_vacuum_eV": {"r²SCAN+rVV10": {"highest_filled": -7.73, "lowest_empty": -1.43}, "HSE06-D3(BJ)": {"highest_filled": -8.57, "lowest_empty": -1.24}}}}, "precursor_on_the_clean_surfaces": {"Mo(110)": {"cell": "1.12 nm², 64 atoms before the gas, 3×3 k-points and 540 eV", "doubts": ["Some of these results are doubtful; see the notes after them."], "whole_molecule": {"held_by": "4 bonds between its Mo and the face's Mo, 5 bonds between its O and the face's Mo and 5 bonds between its Br and the face's Mo", "shortest_distances_Å": {"its Mo to the face's Mo": 2.29, "its O to the face's Mo": 2.05, "its Br to the face's Mo": 2.72}, "its_most_stretched_bond": "Mo–O, by 23%", "bader_charge_of_the_bound_molecule_e": -2.35, "binding_energy_eV": {"r²SCAN+rVV10": -5.66, "rev-vdW-DF2": -5.09, "optB88-vdW": -5.04, "spread": "0.62 eV (11%)"}, "vibrations": "calculated", "desorption": {"log10_prefactor_per_second_at_400_C": 18.0, "log10_rate_constant_per_second": {"r²SCAN+rVV10": [-35.5, -23.5, -16.0], "rev-vdW-DF2": [-30.0, -19.3, -12.5], "optB88-vdW": [-29.5, -18.9, -12.2], "spread": [6.0, 4.6, 3.8]}}}, "fastest_reaction_by_r²SCAN+rVV10_at_400_C": {"equation": "MoO₂Br₂ → MoBr* + O* + O* + Br*, in which further bonds part too", "doubts": ["Some of these results are doubtful; see the notes after them."], "sort": "scission of its Mo–Br bond", "bader_charge_of_the_gas's_atoms_at_its_end_e": -2.98, "reaction_energy_eV": {"r²SCAN+rVV10": -6.62, "rev-vdW-DF2": -5.99, "optB88-vdW": -5.91, "spread": "0.71 eV (11%)"}, "vibrations": "calculated", "notes_on_the_results": {"doubts": ["No barrier was found on the path to its product, so its rate is an upper limit.", "Bonds other than its own changed too, and the energies include that.", "Its reaction energy is that of a lower form of the product, to which no way was calculated."]}}, "log10_rate_of_the_fastest_reaction_per_site_per_second": {"r²SCAN+rVV10": [4.1, 4.1, 4.0], "rev-vdW-DF2": [4.1, 4.1, 4.0], "optB88-vdW": [4.1, 4.1, 4.0], "spread": [0.0, 0.0, 0.0]}, "other_reactions": [{"equation": "MoO₂Br₂ → MoOBr₂* + O*", "doubts": ["Some of these results are doubtful; see the notes after them."], "r²SCAN+rVV10": {"top_eV": -5.58, "reaction_energy_eV": -6.07}, "notes_on_the_results": {"doubts": ["At 400 °C its product mostly falls back.", "Its saddle is DFT's version of a proposed path's top, and wasn't joined to the reactants and the product, so a higher one may lie on the way."]}}], "notes_on_the_results": {"doubts": ["The bound molecule has a bond far longer than in the gas (Mo–O, by 23%), so it's only loosely called whole."]}}, "SiOCH": {"cell": "1.45 nm², 109 atoms before the gas, 1×1 k-points and 540 eV", "whole_molecule": {"held_by": "1 hydrogen bond between its O and the face's H", "shortest_distances_Å": {"its O to the face's H": 1.88}, "bader_charge_of_the_bound_molecule_e": 0.03, "binding_energy_eV": {"r²SCAN+rVV10": -0.7, "rev-vdW-DF2": -0.62, "optB88-vdW": -0.85, "HSE06-D3(BJ)": -0.94, "ωB97M-V": -0.72, "spread": "0.32 eV (46%)"}, "vibrations": "calculated", "desorption": {"log10_prefactor_per_second_at_400_C": 17.2, "log10_rate_constant_per_second": {"r²SCAN+rVV10": [11.8, 13.0, "at once"], "rev-vdW-DF2": [12.5, "at once", "at once"], "optB88-vdW": [10.3, 11.9, 12.8], "HSE06-D3(BJ)": [9.4, 11.2, 12.3], "ωB97M-V": [11.6, 12.9, "at once"], "spread": [3.1, null, null]}}}, "fastest_reaction_by_r²SCAN+rVV10_at_400_C": {"equation": "O–H* + MoO₂Br₂ → O–MoO₂Br* + HBr", "sort": "exchange of its Br with the face's O–H", "lengths_at_its_top_Å": {"O–H, parting": 1.34, "H–Br, forming": 1.58, "Mo–O, forming": 1.99}, "barrier_eV": {"r²SCAN+rVV10": 0.87, "rev-vdW-DF2": 0.89, "optB88-vdW": 0.94, "HSE06-D3(BJ)": 0.99, "ωB97M-V": 0.98, "spread": "0.12 eV (14%)"}, "top_eV": {"r²SCAN+rVV10": 0.17, "rev-vdW-DF2": 0.27, "optB88-vdW": 0.08, "HSE06-D3(BJ)": 0.05, "ωB97M-V": 0.26, "spread": "0.22 eV (129%)"}, "reaction_energy_with_the_by_product_in_the_gas_eV": {"r²SCAN+rVV10": 0.0, "rev-vdW-DF2": 0.03, "optB88-vdW": -0.1, "HSE06-D3(BJ)": -0.17, "ωB97M-V": -0.09, "spread": "0.20 eV"}, "desorption_barrier_of_the_by_product_eV": {"r²SCAN+rVV10": 0.32, "rev-vdW-DF2": 0.3, "optB88-vdW": 0.37, "HSE06-D3(BJ)": 0.39, "ωB97M-V": 0.31, "spread": "0.09 eV (28%)"}, "vibrations": "calculated", "log10_prefactor_per_second_at_400_C": 12.3}, "log10_rate_of_the_fastest_reaction_per_site_per_second": {"r²SCAN+rVV10": [-2.4, -2.1, -1.9], "rev-vdW-DF2": [-3.3, -2.8, -2.5], "optB88-vdW": [-1.5, -1.4, -1.3], "HSE06-D3(BJ)": [-1.2, -1.2, -1.1], "ωB97M-V": [-3.2, -2.8, -2.4], "spread": [2.1, 1.6, 1.4]}, "other_reactions": [{"equation": "O–H* + MoO₂Br₂ → O–MoOBr₂(OH)*", "r²SCAN+rVV10": {"top_eV": 0.37, "reaction_energy_eV": -0.5}, "notes_on_the_results": {"doubts": ["At 400 °C its product mostly falls back."]}}]}}, "co_reactant_on_the_clean_surface": {"Mo(110)": {"cell": "1.12 nm², 64 atoms before the gas, 3×3 k-points and 510 eV", "whole_molecule": {"held_by": "2 bonds between its H and the face's Mo", "shortest_distances_Å": {"its H to the face's Mo": 1.88}, "its_most_stretched_bond": "H–H, by 17%", "bader_charge_of_the_bound_molecule_e": -0.17, "binding_energy_eV": {"r²SCAN+rVV10": -0.5, "rev-vdW-DF2": -0.4, "optB88-vdW": -0.35, "spread": "0.15 eV (30%)"}, "vibrations": "calculated", "desorption": {"log10_prefactor_per_second_at_400_C": 14.4, "log10_rate_constant_per_second": {"r²SCAN+rVV10": [10.2, 11.2, 11.7], "rev-vdW-DF2": [11.1, 11.9, 12.3], "optB88-vdW": [11.6, 12.3, 12.6], "spread": [1.4, 1.1, 0.9]}}}, "fastest_reaction_by_r²SCAN+rVV10_at_400_C": {"equation": "H₂ → H* + H*", "doubts": ["Some of these results are doubtful; see the notes after them."], "sort": "scission of its H–H bond", "lengths_at_its_top_Å": {"H–H, parting": 1.06}, "bader_charge_of_the_gas's_atoms_at_its_end_e": -0.98, "barrier_eV": {"r²SCAN+rVV10": 0.05, "rev-vdW-DF2": 0.07, "optB88-vdW": 0.08, "spread": "0.03 eV"}, "top_eV": {"r²SCAN+rVV10": -0.45, "rev-vdW-DF2": -0.34, "optB88-vdW": -0.27, "spread": "0.18 eV (40%)"}, "reaction_energy_eV": {"r²SCAN+rVV10": -1.62, "rev-vdW-DF2": -1.41, "optB88-vdW": -1.33, "spread": "0.29 eV (18%)"}, "vibrations": "calculated", "log10_prefactor_per_second_at_400_C": 13.0, "notes_on_the_results": {"doubts": ["By r²SCAN+rVV10 at 400 °C its H could return within a second, so its rate holds only if that H is carried off."]}}, "log10_rate_of_the_fastest_reaction_per_site_per_second": {"r²SCAN+rVV10": [6.2, 6.2, 6.1], "rev-vdW-DF2": [6.2, 6.1, 6.0], "optB88-vdW": [6.2, 6.0, 5.9], "spread": [0.0, 0.2, 0.2]}}}, "co_reactant_on_what_the_precursor_leaves_at_250_C": {"SiOCH": {"the_fragment": "It's the product of O–H* + MoO₂Br₂ → O–MoO₂Br* + HBr. The fragment is taken as given. By r²SCAN+rVV10 at 250 °C and 10 Pa it forms at 10^-2.4 s⁻¹ for each site. An atom that is called the face's may be the fragment's.", "cell": "1.45 nm², 112 atoms before the gas, 1×1 k-points and 540 eV", "whole_molecule": {"held_by": "no bond or hydrogen bond, going by distances", "shortest_distances_Å": {"its H to the face's Mo": 3.36}, "bader_charge_of_the_bound_molecule_e": 0.0, "binding_energy_eV": {"r²SCAN+rVV10": -0.04, "rev-vdW-DF2": -0.06, "optB88-vdW": -0.09, "HSE06-D3(BJ)": -0.08, "ωB97M-V": -0.07, "spread": "0.05 eV"}, "vibrations": "calculated", "desorption": {"log10_prefactor_per_second_at_400_C": 12.1, "log10_rate_constant_per_second": {"r²SCAN+rVV10": [12.7, 12.6, 12.5], "rev-vdW-DF2": [12.6, 12.5, 12.4], "optB88-vdW": [12.3, 12.3, 12.2], "HSE06-D3(BJ)": [12.4, 12.4, 12.3], "ωB97M-V": [12.5, 12.4, 12.3], "spread": [0.4, 0.3, 0.3]}}}, "fastest_reaction_by_r²SCAN+rVV10_at_400_C": {"equation": "MoO₂Br* + H₂ → MoHO₂* + HBr", "sort": "transfer of its hydrogen to the fragment's Br", "lengths_at_its_top_Å": {"H–H, parting": 1.2, "H–Br, forming": 1.55, "Mo–H, forming": 1.78}, "barrier_eV": {"r²SCAN+rVV10": 1.49, "rev-vdW-DF2": 1.5, "optB88-vdW": 1.56, "HSE06-D3(BJ)": 1.5, "ωB97M-V": 1.58, "spread": "0.09 eV (6%)"}, "top_eV": {"r²SCAN+rVV10": 1.44, "rev-vdW-DF2": 1.44, "optB88-vdW": 1.48, "HSE06-D3(BJ)": 1.42, "ωB97M-V": 1.51, "spread": "0.09 eV (6%)"}, "reaction_energy_with_the_by_product_in_the_gas_eV": {"r²SCAN+rVV10": 1.56, "rev-vdW-DF2": 1.47, "optB88-vdW": 1.57, "HSE06-D3(BJ)": 1.47, "ωB97M-V": 1.3, "spread": "0.27 eV (17%)"}, "desorption_barrier_of_the_by_product_eV": {"r²SCAN+rVV10": 0.32, "rev-vdW-DF2": 0.32, "optB88-vdW": 0.42, "HSE06-D3(BJ)": 0.42, "ωB97M-V": 0.33, "spread": "0.10 eV (31%)"}, "vibrations": "calculated", "log10_prefactor_per_second_at_400_C": 9.7}, "log10_rate_of_the_fastest_reaction_per_site_per_second": {"r²SCAN+rVV10": [-10.4, -7.3, -5.3], "rev-vdW-DF2": [-10.4, -7.3, -5.3], "optB88-vdW": [-10.7, -7.6, -5.5], "HSE06-D3(BJ)": [-10.2, -7.1, -5.2], "ωB97M-V": [-11.0, -7.8, -5.7], "spread": [0.8, 0.7, 0.5]}, "other_reactions": [{"equation": "MoO₂Br* + H₂ → MoHOBr(OH)*", "r²SCAN+rVV10": {"top_eV": 1.56, "reaction_energy_eV": 0.51}, "notes_on_the_results": {"doubts": ["At 400 °C its product mostly falls back."]}}]}}, "comparison": {"about": "These are calculated steps on ideal slabs, and no forecast of whether or where a film grows, even where the methods agree. A rule that we built on such steps called 22 of 50 published cases of selective deposition rightly (44%), where always saying “no selectivity” gets 25. What follows comes from the same states as the rates above. The precursor's uptake is how often an empty site gains it for at least a second. Where the bound molecule stays that long, every collision is assumed to count, less any that a calculated saddle before that state turns back. Otherwise it's the collisions times the chance of its likeliest reaction that leaves its central atom there. It has a range where a product can fall back or carry that atom off, or where the whole molecule, if it ignored its neighbours, would fill most sites but leaves within a second, as the further step that uses that state up takes a second or no time. Where r²SCAN+rVV10 has a by-product leave within that second, its calculated exit is the further step, and gives no range.", "log10_of_the_precursor's_uptake_on_Mo(110)_over_that_on_SiOCH": {"r²SCAN+rVV10": [6.5, 6.2, 5.9], "rev-vdW-DF2": [7.4, 6.9, 6.5], "optB88-vdW": [5.6, 5.5, 5.4], "spread": [1.8, 1.4, 1.1]}, "at_400_C": "By r²SCAN+rVV10, on Mo(110) the precursor binds by 5.7 eV and stays, and is assumed to be taken up at every collision, which is an upper limit, as any barrier on its way in is left out. On Mo(110) its bound state already has a bond far longer than in the gas, and so is partly reacted. On SiOCH the precursor is taken up by reacting (O–H* + MoO₂Br₂ → O–MoO₂Br* + HBr), at about 10^-2 s⁻¹. Its calculated uptake is at least tenfold faster on Mo(110) by all 3 methods."}, "run_times": {"about": "Measured hours of all the calculations that this pair draws on, most of which other records share. A card is a GPU.", "programs": ["dft", "dft", "PET-MAD-S 1.6.0", "simple-dftd3 1.7"], "r²SCAN+rVV10": {"core_hours": 432.99, "card_hours": 0.01}, "rev-vdW-DF2": {"core_hours": 26.05}, "optB88-vdW": {"core_hours": 24.49}, "HSE06-D3(BJ)": {"core_hours": 19.58}, "ωB97M-V": {"core_hours": 67.49, "card_hours": 0.01}, "searches, and other runs": {"core_hours": 175.06, "card_hours": 0.13}}}